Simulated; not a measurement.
{"formula": "CuZnAl4", "space_group": "I4_1/amd", "property": "orbital make-up of the electronic states", "method": {"name": "r²SCAN, with Löwdin's projections of the states", "program": "our DFT code", "known_error": "In our tests on 61 crystals, our DFT code and VASP agreed within 0.05 eV on a centre and 1 point on a share nine times in ten, but another choice of orbitals often changes a share by 10 to 60% of itself, and typically moves a centre by 0.1 eV, or by 0.3 for an early metal's d and 0.7 for a metal's p."}, "notes": ["Our DFT code projects the states on free atoms' orbitals, made orthogonal by Löwdin's method, and our own script averages over energy, so counts and shares are approximate.", "A shell's centre is the mean energy of the middle 80% of its filled states, over all its element's atoms, and its marks are the means around their 10% and 90% points. Its count includes its share of the bonds, so a formally empty shell has one too.", "In our tests against measurement (in arXiv:1505.05245 and arXiv:2007.11150), r²SCAN put the d states of Zn and Cd 1.6 to 3.2 eV too high.", "Energies are from the Fermi level, and states are counted down to −12 eV, or −17 for Zn 3d and Al 3p. A shell may have gaps between its marks, so its centre is a mean and needn't be a level. Weight in a distant band can pull a mark far out, and the centre too.", "Densities of states are of both spins, and are converged to about 5%, except beside narrow peaks and in dips. Those at the Fermi level are averaged over about 0.1 eV, so beside a steep edge they take in its tail.", "The rest of the states lies in shells that aren't named, such as most elements' outer s, or in no orbital, as between the atoms. Most metals' empty p shells aren't projected on, so their neighbours' counts and shares take in part of that weight."], "structure": {"origin_choice": 2, "cell": {"a": 5.828, "c": 11.593}, "sites": [["Cu", "4a", 0, 0.75, 0.125], ["Zn", "4b", 0, 0.25, 0.375], ["Al", "16f", 0.2403, 0, 0]], "relaxed_in": "r²SCAN", "starting_structure": "a guess, made by putting other elements into another crystal's structure, and relaxing or resizing it with learned potentials"}, "values": {"filled_shells": {"Cu 3d": {"electrons_per_atom": 9.7, "centre_eV": -4.54, "lower_mark_eV": -5.3, "upper_mark_eV": -3.7}, "Zn 3d": {"electrons_per_atom": 9.9, "centre_eV": -8.32, "lower_mark_eV": -8.5, "upper_mark_eV": -8.1}, "Al 3p": {"electrons_per_atom": 2.4, "centre_eV": -3.78, "lower_mark_eV": -8.2, "upper_mark_eV": -0.8}}, "states_at_the_fermi_level_per_eV_per_atom": 0.25, "mean_states_per_eV_per_atom_in_ranges_from_the_fermi_level": {"−1.5 to 0 eV": 0.29, "−0.3 to 0 eV": 0.23, "0 to 0.3 eV": 0.26, "0 to 1.5 eV": 0.25}, "shares_at_the_fermi_level_percent": {"Al 3p": 62, "Cu 3d": 4, "Zn 3d": 1, "the rest": 34}, "states_at_the_fermi_level_per_eV_per_atom_of_its_element": {"Cu 3d": 0.054, "Zn 3d": 0.013, "Al 3p": 0.23}}, "ground_state": {"method": "r²SCAN", "program": "our DFT code", "energy_above_hull_meV_per_atom": 5, "magnetic_order": "none"}, "notes_on_the_results": {"notes": ["Within 1.5 eV of the Fermi level the density of states, per eV and atom and averaged over about 0.1 eV, is highest (0.36) at −1.45 eV. Within 1.5 eV of the Fermi level it is lowest (0.21) at +0.45 eV."]}, "run_times": {"this_property": ["Our DFT code, r²SCAN single point with density of states (12 atoms, 7×7×7 k-mesh, 13×13×13 k-mesh for the density of states): 14 s on 16 vCPUs (AMD EPYC)."]}}